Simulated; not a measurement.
{"formula": "ErNiB4", "space_group": "I4/mmm", "property": "plasma frequency and Fermi velocity", "method": {"name": "r²SCAN", "program": "Our DFT code and BoltzTraP2 26.3.1", "known_error": "In our tests on 28 metals, its plasma frequencies missed the measured ones by 13% in the median and were mostly too high, most of all in the magnets Fe and FeSn, at 1.7 and 2.6 times the measured."}, "notes": ["BoltzTraP2 interpolated the bands from 219 irreducible k-points. The sums over the Fermi surface are at 300 K, without spin–orbit coupling. The plasma frequency is Drude's, unscreened. All electrons are taken to have one mean free path λ, which isn't calculated. Correlations that make electrons heavier are left out.", "The remaining notes are on the crystal's structure and ground state.", "Er is calculated as trivalent, with its 4f electrons held in the core, so their moment and levels are left out. Its PAW file is pslibrary's, regenerated with an added f projector that was set by agreement with VASP."], "caution": "The crystal's structure or ground state is in some doubt; see the notes after the results.", "values": {"plasma_frequency_eV": 2.82, "rms_fermi_velocity_1e5_m_per_s": 3.33, "resistivity_times_mean_free_path_1e-16_ohm_m2": 22.4, "lowest_plasma_frequency_eV": 2.79, "highest_plasma_frequency_eV": 2.88, "resistivity_times_mean_free_path_along_best_axis_1e-16_ohm_m2": 21.6, "resistivity_times_mean_free_path_along_worst_axis_1e-16_ohm_m2": 22.9}, "structure": {"cell": {"a": 7.465, "c": 8.46}, "sites": [["Er", "4d", 0, 0.5, 0.25], ["Er", "4e", 0, 0, 0.2962], ["Ni", "8i", 0.2277, 0, 0], ["B", "16l", 0.2239, 0.3884, 0], ["B", "16m", 0.2325, 0.2325, 0.1528]], "relaxed_in": "r²SCAN", "starting_structure": "a measured one from the Crystallography Open Database"}, "ground_state": {"method": "r²SCAN", "program": "our DFT code", "energy_above_hull_meV_per_atom": 0, "magnetic_order_without_4f_moments": "none"}, "notes_on_the_results": {"notes": ["The plasma frequency is 2.79 eV in the ab plane and 2.88 along c, with a root mean square of 2.82. On their own k-mesh, these sums have 0.27 states per eV and atom at the Fermi level.", "The resistivity times λ is 22.9 × 10⁻¹⁶ Ω m² in the ab plane and 21.6 along c, with a harmonic mean of 22.4.", "The remaining notes are on the crystal's structure and ground state.", "Learned potentials relaxed some other structures of this formula and put them higher, and DFT didn't calculate them, so one may still be lower."]}, "run_times": {"this_property": ["Our DFT code, r²SCAN single point with band energies, 5 runs (24 atoms, 192 k-points): from 10 s (bands at 40 k-points) to 30 s (bands at 320 k-points) on 16 vCPUs (AMD EPYC), summing to 98 s.", "BoltzTraP2, band interpolation and Boltzmann transport, 3 runs (24 atoms, 6 bands): from 6 s (40 irreducible k-points) to 6 s (219 irreducible k-points) on 4 vCPUs (Intel Xeon), summing to 18 s.", "Together these used 27 vCPU-minutes."]}}